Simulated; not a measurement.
{"formula": "CeTh3S8", "space_group": "I4/mmm", "property": "refractive index and optical absorption", "method": {"name": "r²SCAN by independent particles, moved to HSE06's gap, without excitons, local fields, phonons or spin–orbit coupling", "program": "dft", "known_error": "In our tests on 54 crystals with direct gaps over 1.2 eV, it missed the refractive index measured below the gap by 3% on average, while Abbe numbers were about a quarter too high, and absorption near the edge was often only half the measured."}, "notes": ["r²SCAN misplaces the f levels of Ce, so the transitions from or to them are unreliable.", "The onsets share the error of HSE06's gap. In our three tests on gaps that end in an empty f level, HSE06 without spin–orbit coupling lay 0 to 1.1 eV above the measured optical gap.", "Coordinates of k are in the reciprocal axes of the conventional cell.", "The remaining notes are on the crystal's structure and ground state.", "r²SCAN leaves the 4f electron of trivalent Ce at the Fermi level, which can make an insulator a metal. A partly filled 4f shell has several states in r²SCAN, and a calculation can end in one that is up to 0.1 eV per atom above the lowest."], "caution": "Some of these results are doubtful; see the notes after them.", "structure": {"cell": {"a": 6.653, "c": 13.304}, "sites": [["Ce", "2a", 0, 0, 0], ["Th", "2b", 0, 0, 0.5], ["Th", "4d", 0, 0.5, 0.25], ["S", "16m", 0.2485, 0.2485, 0.1243]], "relaxed_in": "r²SCAN", "starting_structure": "a calculated one from the Alexandria database"}, "values": {"refractive_index_at_long_wavelengths": 2.8, "electronic_permittivity": 7.82, "refractive_index_at_589_nm": 3.66, "refractive_index_at_589_nm_by_polarisation": {"across c": 3.65, "along c": 3.7}, "birefringence_at_long_wavelengths": 0.008, "birefringence_at_589_nm": 0.053, "abbe_number": null, "onset_of_direct_absorption_at_1_per_μm_eV": 1.94, "onset_above_band_gap_eV": 0.17, "onset_of_direct_absorption_at_10_per_μm_eV": 2.05, "direct_absorption_at_589_nm_per_μm": 15, "efficiency_of_an_ideal_solar_cell_0.5_μm_thick_by_direct_absorption_percent": 22.3}, "ground_state": {"method": "r²SCAN", "program": "dft", "energy_above_hull_meV_per_atom": 15, "magnetic_order": "none"}, "notes_on_the_results": {"notes": ["Every transition is moved up by 0.74 eV, which makes the least direct gap 1.78 eV, as in HSE06. That is also its band gap, to within 0.02 eV.", "The transition across r²SCAN's least direct gap, at a point near k = (0.53, 0, 0), is forbidden or nearly so: its Kane energy 2|p|²/m is under 0.01 eV. The first transition at that point whose mean Kane energy is 1 eV or more lies 2.40 eV higher.", "The polarisations' onsets lie close together: their spread, from where one reaches 1 per μm to where all do, is 0.02 eV.", "Up to 9 eV, the mean ε₂, smoothed by 0.1 eV, has peaks of 6.4 at 2.3 eV, 11 at 5.0 eV and 11 at 7.5 eV.", "Light of 589 nm lies above the direct gap, so the index there is the real part of a complex one, which we haven't tested and which can change fast with the wavelength. The mean index doesn't rise from 656 nm to 486, where it is 3.36 and 2.72, so it has no Abbe number.", "Sunlight (AM1.5G) offers 20.5 mA/cm² above the band gap of 1.77 eV, of which a film 500 nm thick on a mirror, with no reflection at its front, absorbs 16.5. With only the radiative loss of a perfect absorber with that gap, a film's efficiency would be 22.3%.", "Spin–orbit coupling, which is left out, narrows the least direct gap by 0.06 eV, and may move the onsets by as much.", "The remaining notes are on the crystal's structure and ground state.", "At its size, the gap in r²SCAN is typically 20 to 40% too narrow, by our tests, and can be under half the real one.", "Its Ce comes out tetravalent, with no moment, which is doubtful in a compound without N, O, F or Cl: in our tests Ce was trivalent in all 30 such compounds that had a gap and a measured structure, though most of their formulas ask for that. So the real crystal, if it exists, may have moments on Ce, and then a narrower gap or none, whatever the method's usual error."]}, "run_times": {"this_property": ["HSE06 single point with band energies (12 atoms, 75 k-points, bands at 7 k-points): 3.6 min on 16 vCPUs (AMD EPYC).", "r²SCAN single point with independent-particle optics (12 atoms, 75 k-points, 151 bands, k·p interpolation between the k-points): 48 s on 4 vCPUs (AMD EPYC).", "r²SCAN single point with independent-particle optics (12 atoms, 75 k-points, 1 k-point for the optics, 67 empty bands): 12 s on 4 vCPUs (AMD EPYC).", "Together these used 62 vCPU-minutes."]}}